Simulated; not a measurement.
{"formula": "Ca2Au2InAl3", "space_group": "Cm", "property": "Mössbauer parameters", "of": {"nucleus": "197Au"}, "method": {"name": "r²SCAN", "program": "dft", "known_error": "Those of linear gold(I) were 11 to 38% too small, and those of square-planar gold(III) up to 1.9 mm/s off, most of all where the measured one is near zero."}, "notes": ["Spin–orbit coupling is left out, which can move the gradients at and beside Au and In. In our tests it moved some heavy elements' by next to nothing, and Bi's in Bi₂Se₃ by over half.", "The line was fitted to shifts from −1.47 to +2.45 mm/s, so one outside that range may be further off."], "values": {"sites": {"Au1": {"isomer_shift_mm_per_s": null, "quadrupole_splitting_mm_per_s": -1.12, "Vzz_1e21_V_per_m2": -10.3, "asymmetry": 0.38, "Vzz_axis": "along b"}, "Au2": {"isomer_shift_mm_per_s": null, "quadrupole_splitting_mm_per_s": 0.66, "Vzz_1e21_V_per_m2": 6.15, "asymmetry": 0.19, "Vzz_axis": "at 15° to its shortest bond (to Al)"}}}, "structure": {"cell": {"a": 10.521, "b": 4.41, "c": 7.193, "beta": 90.42}, "sites": [["Ca", "2a", 0, 0, 0], ["Ca", "2a", 0.1455, 0, 0.515], ["Au", "2a", 0.2794, 0, 0.004], ["Au", "2a", 0.8548, 0, 0.5289], ["In", "2a", 0.4459, 0, 0.3125], ["Al", "2a", 0.4298, 0, 0.709], ["Al", "2a", 0.71, 0, 0.8217], ["Al", "2a", 0.7238, 0, 0.2065]], "relaxed_in": "r²SCAN", "starting_structure": "a calculated one from the Open Quantum Materials Database"}, "ground_state": {"method": "r²SCAN", "program": "dft", "energy_above_hull_meV_per_atom": 33, "magnetic_order": "none"}, "notes_on_the_results": {"notes": ["The parameters are for atoms at rest. Velocities are for the γ ray of 77.3 keV. The splitting has the sign of eQVzz, for the ground level's tabulated quadrupole moment Q of +547 mb (Stone, IAEA, INDC(NDS)-0833, 2021). A site's number counts its element's sites in the structure's order.", "At Au1 the isomer shift comes out as +4.56 mm/s.", "At Au2 the isomer shift comes out as +4.55 mm/s.", "By Löwdin's projections in the DFT code, Au1's d orbitals hold 9.54 electrons, and dxy + dx²−y² − (dxz + dyz)/2 − dz² is +0.02, with z along the axis of Vzz; Au2's d orbitals hold 9.55 electrons, and dxy + dx²−y² − (dxz + dyz)/2 − dz² is +0.03, with z along the axis of Vzz. These counts move charge from anions to cations, so they compare only between sites with like neighbours, and to about 0.03 electron. A positive imbalance makes Vzz more positive, but uneven p orbitals, which aren't counted, often outweigh it.", "The isomer shift is against a source in Pt, from the density at the nucleus by a straight line that is fitted to the measured shifts of 12 sites. It misses those by nearly a fifth of their range, so the shift isn't given as a value."]}, "run_times": {"this_property": ["r²SCAN single point with electric field gradients (8 atoms, 2,304 k-points): 3.6 min on 4 vCPUs (Intel Xeon).", "r²SCAN single point with electric field gradients on a coarser k-mesh as a check (8 atoms, 1,080 k-points): 2.6 min on 4 vCPUs (Intel Xeon).", "r²SCAN single point (8 atoms, 576 k-points): 18 s on 16 vCPUs (AMD EPYC).", "Together these used 29 vCPU-minutes."]}}